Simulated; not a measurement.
{"formula": "ZrV2P", "space_group": "Cmcm", "property": "optical response and colour of a metal", "method": {"name": "r²SCAN", "program": "dft", "known_error": "In our tests on 21 metals, its reflectance near 633 nm missed the measured one by 4 percentage points in the median, but by 19 to 28 in copper, TiN and AuAl₂, and in an earlier test by 38 in VN."}, "notes": ["The spectrum is that of independent particles, without local fields or spin–orbit coupling. The free electrons' damping isn't calculated, but taken as 0.1 eV. The transitions between bands are smeared by 0.1 eV, and their lifetimes, which would smooth peaks and dips, are left out.", "A reflectance is a flat surface's at normal incidence, and the colour is that of its mirror reflection in daylight. They and ε are means over polarisations. The film is free-standing and has that mean ε, and the sunlight is AM1.5G. The sphere is far smaller than the wavelength, and a value for a range is a mean over photon energy.", "The lowest plasmon is taken as the first energy at which ε₁ rises through zero with an ε₂ under 2, or under 5 if that zero is sharp. The strongest peak of energy loss can lie far higher. Over 8 eV ε₁ often grazes zero, so the plasmon can be many eV wide, and another zero could have counted. Its energy hasn't been tested against measurement."], "structure": {"cell": {"a": 3.38, "b": 9.637, "c": 7.447}, "sites": [["Zr", "4c", 0, 0.0391, 0.25], ["V", "8f", 0, 0.3423, 0.0524], ["P", "4c", 0, 0.7553, 0.25]], "relaxed_in": "r²SCAN", "starting_structure": "a guess, made by putting other elements into a known structure and scaling its cell"}, "values": {"unscreened_plasma_energy_of_free_electrons_eV": 3.34, "least_unscreened_plasma_energy_over_polarisations_eV": 2.83, "polarisation_of_plasmon_and_onset": "along c", "lowest_plasmon_eV": 19.83, "interband_onset_eV": null, "reflectance_percent": {"450 nm": 50, "550 nm": 53, "633 nm": 53, "650 nm": 53}, "permittivity_at_633_nm": {"ε1": 4.5, "ε2": 22}, "interband_ε2": {"0.5 eV": 40, "0.75 eV": 38, "1 eV": 34, "1.25 eV": 32, "1.5 eV": 29, "2 eV": 22, "3 eV": 18, "5 eV": 9.3}, "colour_CIELAB": {"L*": 78, "a*": -1, "b*": 2, "C*": 2}, "sunlight_absorbed_by_an_opaque_piece_percent": 44, "daylight_through_a_10_nm_film_percent": 20, "width_of_hyperbolic_range_eV": 0.0, "absorption_of_a_small_sphere_in_water_um2_per_um3": {"400 to 700 nm": 12, "700 to 1350 nm": 4.3}, "mean_interband_ε2_from_800_to_2500_nm": 34}, "ground_state": {"method": "r²SCAN", "program": "dft", "energy_above_hull_meV_per_atom": 45, "magnetic_order": "none"}, "notes_on_the_results": {"notes": ["The free electrons' plasma energy is 3.34 eV (3.4 along a, 2.8 along b and 3.8 along c). The plasmon is given for light polarised along c, where the crystal conducts best. That polarisation's ε₁ first rises through zero at 0.62 eV, but with an ε₂ of 48 that is too damped to count as a plasmon. The lowest zero that is sharp, or has little loss, is the plasmon at 19.83 eV.", "For light polarised along c, the ε₂ of the transitions between bands is already over 1 at 0.3 eV, the lowest energy that is looked at, so no onset is given. A clear window, in which it stays under 1 just above the plasmon, is looked for only where the plasmon lies under 5 eV.", "At 633 nm, depending on the polarisation, it reflects 53% along a, 54% along b and 52% along c, a contrast of 3 points by the unrounded values.", "The absorption of a small sphere of it in water has no strong, clear peak between 0.5 and 5 eV, but rises to 57 μm² per μm³ by 5 eV. The sphere's plasmon needs ε₁ near −3.5 and a small ε₂.", "From 4.57 eV to 6.21 eV, ε₁ is negative for one polarisation and positive for another, and that is the widest of several such stretches. But to count as hyperbolic it has to be larger in size than ε₂ in both, and no such range is 0.05 eV wide. Within that stretch it comes nearest at 5.64 eV, where ε is −0.44 + 7.7i along a, 2.4 + 8.7i along b and −4.7 + 9.0i along c."]}, "run_times": {"this_property": ["r²SCAN single point with independent-particle optics (8 atoms, 600 k-points, 300-point k-mesh for the optics, 112 bands, k·p interpolation between the k-points): 78 s on 4 vCPUs (AMD EPYC)."]}}